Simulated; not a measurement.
{"formula": "C18H14Cl2N2Pd", "space_group": "C2/c", "property": "orbital make-up of the electronic states", "method": {"name": "r²SCAN+rVV10, with Löwdin's projections of the states", "program": "our DFT code", "known_error": "In our tests on 61 crystals, our DFT code and VASP agreed within 0.05 eV on a centre and 1 point on a share nine times in ten, but another choice of orbitals often changes a share by 10 to 60% of itself, and typically moves a centre by 0.1 eV, or by 0.3 for an early metal's d and 0.7 for a metal's p."}, "notes": ["Our DFT code projects the states on free atoms' orbitals, made orthogonal by Löwdin's method, and our own script averages over energy, so counts and shares are approximate.", "A shell's centre is the mean energy of the middle 80% of its filled states, over all its element's atoms, and its marks are the means around their 10% and 90% points. Its count includes its share of the bonds, so a formally empty shell has one too.", "Energies are from the valence-band top, and states are counted down to −12 eV. A shell may have gaps between its marks, so its centre is a mean and needn't be a level. Weight in a distant band can pull a mark far out, and the centre too.", "The shares of the highest filled and the lowest empty state are means over any states that are degenerate with them. Those within 0.3 eV can differ, since a flatter band nearby can outweigh that state.", "The rest of the states lies in shells that aren't named, such as most elements' outer s, or in no orbital, as between the atoms. Most metals' empty p shells aren't projected on, so their neighbours' counts and shares take in part of that weight.", "The remaining notes are on the crystal's structure and ground state.", "In a crystal of molecules, the gap in r²SCAN+rVV10 was typically 35 to 45% narrower than by G₀W₀ in our tests."], "caution": "Some of these results are doubtful; see the notes after them.", "structure": {"cell": {"a": 16.123, "b": 6.798, "c": 15.808, "beta": 117.44}, "sites": [["N", "8f", 0.1091, 0.1848, 0.0337], ["H", "8f", 0.021, 0.3896, 0.9405], ["H", "8f", 0.0509, 0.5077, 0.713], ["H", "8f", 0.0818, 0.1712, 0.7855], ["H", "8f", 0.1426, 0.3571, 0.4779], ["H", "8f", 0.1591, 0.1541, 0.6238], ["H", "8f", 0.1791, 0.2563, 0.2581], ["H", "8f", 0.1915, 0.0643, 0.4], ["Pd", "4a", 0, 0, 0], ["C", "8f", 0.0925, 0.3605, 0.9931], ["C", "8f", 0.1206, 0.4629, 0.7646], ["C", "8f", 0.1371, 0.2791, 0.805], ["C", "8f", 0.1621, 0.5032, 0.015], ["C", "8f", 0.1942, 0.4008, 0.2908], ["C", "8f", 0.1978, 0.1359, 0.1001], ["C", "8f", 0.2163, 0.051, 0.6433], ["C", "8f", 0.228, 0.2256, 0.874], ["C", "8f", 0.2482, 0.04, 0.9186], ["Cl", "8f", 0.0102, 0.1096, 0.3668]], "relaxed_in": "r²SCAN+rVV10", "starting_structure": "a measured one from the Crystallography Open Database"}, "values": {"filled_shells": {"N 2p": {"electrons_per_atom": 3.5, "centre_eV": -5.44, "lower_mark_eV": -10.1, "upper_mark_eV": -1.8}, "H 1s": {"electrons_per_atom": 0.7, "centre_eV": -6.02, "lower_mark_eV": -10.2, "upper_mark_eV": -3.3}, "Pd 4d": {"electrons_per_atom": 8.7, "centre_eV": -1.59, "lower_mark_eV": -4.7, "upper_mark_eV": -0.2}, "C 2p": {"electrons_per_atom": 2.8, "centre_eV": -5.06, "lower_mark_eV": -9.8, "upper_mark_eV": -1.3}, "Cl 3p": {"electrons_per_atom": 5.5, "centre_eV": -1.69, "lower_mark_eV": -3.7, "upper_mark_eV": -0.2}}, "shares_within_0.3_eV_of_the_valence_band_top_percent": {"Cl 3p": 44, "Pd 4d": 43, "C 2p": 11, "N 2p": 1, "the rest": 1}, "shares_within_0.3_eV_of_the_conduction_band_bottom_percent": {"C 2p": 58, "N 2p": 16, "Pd 4d": 13, "Cl 3p": 7, "H 1s": 1, "the rest": 6}, "shares_of_the_highest_filled_state_percent": {"Cl 3p": 49, "Pd 4d": 47, "C 2p": 3, "the rest": 1}, "shares_of_the_lowest_empty_state_percent": {"C 2p": 35, "Pd 4d": 28, "Cl 3p": 14, "N 2p": 13, "H 1s": 1, "the rest": 9}}, "ground_state": {"method": "r²SCAN+rVV10", "program": "our DFT code", "energy_above_hull_meV_per_atom": 204, "magnetic_order": "none"}, "notes_on_the_results": {"notes": ["What a shell has below the lowest energy that is counted, as in the 2s bands of N, O and F, is left out, so its count can be short. That limit may run through a band here, so the marks and centres of N 2p and H 1s may depend on it."]}, "run_times": {"this_property": ["Our DFT code, r²SCAN+rVV10 single point with density of states (74 atoms, 4×4×4 k-mesh, 9×9×9 k-mesh for the density of states): 19 min on 16 vCPUs (Intel Xeon)."]}}